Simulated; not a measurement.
{"formula": "Li2Pd(OH)6", "space_group": "P-3", "property": "spin–orbit splittings at the band edges", "method": {"name": "r²SCAN with spin–orbit coupling", "program": "dft", "known_error": "In our tests on 11 semiconductors with no atom heavier than tellurium, r²SCAN's split-off energies were typically 5% under the measured ones (in Carrier and Wei, arXiv:cond-mat/0403409), while its gaps are usually too narrow, and its spin splittings have had only one test against measurement (Sakano et al., arXiv:1205.3005)."}, "notes": ["The bands, and so the gap, were made self-consistent with spin–orbit coupling, with no atom moved.", "The crystal has an inversion, which with time reversal keeps every level twofold, so no band's spins are split.", "Coordinates of k are in the reciprocal axes of the conventional cell.", "The remaining notes are on the crystal's structure and ground state.", "In our tests on compounds of Rh, Ir, Pd, Pt or Au with oxygen or a halogen, the gap in r²SCAN+rVV10 was typically 30 to 50% narrower than HSE06's, which may itself be too wide."], "values": {"r²SCAN_gap_without_the_coupling_eV": 2.44, "r²SCAN_gap_with_the_coupling_eV": 2.45, "valence_top_at": "near k = (0.67, −0.33, 0.42)", "conduction_bottom_at": "L", "valence_spin_splitting_meV": 0, "valence_spin_splitting_coefficient_α_eV_Å": 0, "conduction_spin_splitting_meV": 0, "conduction_spin_splitting_coefficient_α_eV_Å": 0}, "structure": {"cell": {"a": 5.277, "c": 4.47}, "sites": [["Li", "2d", "1/3", "2/3", 0.0444], ["Pd", "1a", 0, 0, 0], ["O", "6g", 0.0088, 0.3228, 0.7585], ["H", "6g", 0.1433, 0.3607, 0.5924]], "relaxed_in": "r²SCAN+rVV10", "starting_structure": "a calculated one, made by putting other elements into a structure from the Materials Project or the Crystallography Open Database and relaxing it with the learned potential PET-OMat"}, "ground_state": {"method": "r²SCAN+rVV10", "program": "dft", "energy_above_hull_meV_per_atom": 0, "magnetic_order": "none"}, "notes_on_the_results": {"notes": ["Without the coupling, neither edge is a threefold level that lies clear of the other bands, so no split-off energy is given."]}, "run_times": {"this_property": ["r²SCAN single point, 2 runs (15 atoms): 7 s (96 k-points) and 11 s (384 k-points) on 4 vCPUs (Intel Xeon).", "r²SCAN single point with band energies, 3 runs (15 atoms, 96 k-points): from 8 s (bands at 53 k-points) to 14 s (bands at 117 k-points) on 4 vCPUs (Intel Xeon), summing to 32 s.", "r²SCAN+SOC single point with band energies (15 atoms, 96 k-points, with a search for the band edges over many further k-points): 6 s on 16 vCPUs (AMD EPYC).", "Together these used 4.9 vCPU-minutes."]}}